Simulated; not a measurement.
{"formula": "RbAgPbCl4", "space_group": "P2_1/m", "property": "electric field gradients and quadrupole couplings", "method": {"name": "r²SCAN+rVV10", "program": "dft", "known_error": "In our tests on 74 crystals, 83 quadrupole couplings of various elements lay typically 10% from the measured ones, and within 25% four times in five, though small ones can be far off."}, "notes": ["The gradients are for atoms at rest. Vzz is the tensor's principal value of largest size. A coupling is the size of eQVzz/h, for the isotope's tabulated quadrupole moment Q (Stone, IAEA, INDC(NDS)-0833, 2021). A site's number counts its element's sites in the structure's order.", "Spin–orbit coupling is left out, which can move the gradients at and beside Pb. In our tests it moved some heavy elements' by next to nothing, and Bi's in Bi₂Se₃ by over half.", "We haven't compared a gradient at Pb with measurement, so the known error doesn't cover it.", "The remaining notes are on the crystal's structure and ground state.", "r²SCAN+rVV10 puts Cu's and Ag's filled d levels too high, so such a compound's gap is typically 1 to 2 eV too narrow, and can close.", "With spin–orbit coupling a gap in r²SCAN+rVV10 is usually too narrow, so it needn't be nearer the real one than the gap without."], "caution": "The crystal's structure or ground state is in some doubt; see the notes after the results.", "values": {"sites": {"Rb": {"Vzz_1e21_V_per_m2": -1.6, "asymmetry": 0.1, "isotope": "87Rb", "quadrupole_coupling_size_MHz": 5.17, "highest_NQR_line_MHz": 2.59}, "Ag": {"Vzz_1e21_V_per_m2": -10.2, "asymmetry": 0.1}, "Pb": {"Vzz_1e21_V_per_m2": 10.0, "asymmetry": 0.07}, "Cl1": {"Vzz_1e21_V_per_m2": 6.59, "asymmetry": 0.19, "Vzz_axis": "towards a neighbouring Ag", "isotope": "35Cl", "quadrupole_coupling_size_MHz": 13.0, "highest_NQR_line_MHz": 6.55}, "Cl2": {"Vzz_1e21_V_per_m2": 9.39, "asymmetry": 0.11, "Vzz_axis": "towards a neighbouring Ag", "isotope": "35Cl", "quadrupole_coupling_size_MHz": 18.6, "highest_NQR_line_MHz": 9.29}, "Cl3": {"Vzz_1e21_V_per_m2": -3.62, "asymmetry": 0.54, "Vzz_axis": "at 27° to its shortest bond (to Ag)", "isotope": "35Cl", "quadrupole_coupling_size_MHz": 7.16, "highest_NQR_line_MHz": 3.75}}}, "structure": {"cell": {"a": 6.601, "b": 6.821, "c": 9.383, "beta": 111.31}, "sites": [["Rb", "2e", 0.2308, 0.25, 0.0407], ["Ag", "2e", 0.7064, 0.25, 0.6748], ["Pb", "2e", 0.2135, 0.25, 0.5397], ["Cl", "2e", 0.541, 0.25, 0.3915], ["Cl", "2e", 0.6352, 0.25, 0.9104], ["Cl", "4f", 0.0289, 0.5066, 0.7081]], "relaxed_in": "r²SCAN+rVV10", "starting_structure": "a calculated one from the Alexandria database"}, "ground_state": {"method": "r²SCAN+rVV10", "program": "dft", "energy_above_hull_meV_per_atom": 67, "magnetic_order": "none"}, "notes_on_the_results": {"notes": ["By Löwdin's projections, Cl1's p orbital along the axis of Vzz holds 1.80 electrons, and the two across it 1.89 each on average; Cl2's p orbital along the axis of Vzz holds 1.79 electrons, and the two across it 1.94 each on average; Cl3's p orbital along the axis of Vzz holds 1.89 electrons, and the two across it 1.82 each on average. These counts move charge from anions to cations, so they compare only between sites with like neighbours, and to about 0.03 electron. In our tests an imbalance of under 0.2 electron followed the gradient poorly.", "The remaining notes are on the crystal's structure and ground state.", "The crystal's relaxation moved far from the starting structure.", "Started from a learned potential's guess instead, DFT relaxes the crystal into another form, with space group P2_1/m and 27.91 Å³ per atom, which is 13 meV per atom lower, and which the energy above the hull doesn't count."]}, "run_times": {"this_property": ["r²SCAN+rVV10 single point with electric field gradients (14 atoms, 96 k-points): 22 s on 16 vCPUs (Intel Xeon).", "r²SCAN+rVV10 single point (14 atoms, 96 k-points): 20 s on 16 vCPUs (Intel Xeon).", "Together these used 11 vCPU-minutes."]}}